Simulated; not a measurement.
{"material": "amorphous SiO₂/largely crystalline HfO₂ with an oxide layer of 75% U and 25% Al", "family": "dipole layers between amorphous silica and largely crystalline hafnia", "design": {"dopant": "U", "codopant": "Al", "share": 25}, "added_cations_1e14_per_cm2": {"Al": 1.81, "U": 5.44}, "method": "Learned potentials made this structure. NEP89 quenched the two films, and PET-MAD relaxed them, and then, with every mass set to 25 u, melted the middle of the stack at 5000 K, held it at 3200 K for 4.5 ps, cooled it to 1400 K in 9 ps and then to 100 K, and relaxed it. r²SCAN at 500 eV (PAW, Γ point, dipole correction) then relaxed it for up to 12 steps, towards 0.12 eV/Å. Atoms tagged 0 stayed where the potentials put them, and those tagged 2 moved as one body. The undoped stacks' and crystalline oxides' values were calculated beforehand in the DFT code, with the same PAW files. A threshold shift is the vacuum step of a blank, which is the same stack with a layer of HfO₂, less this stack's.", "check_against_measurements": "This method missed its check: for six elements, differences between mean shifts were 0.32 V off, where 0.25 was allowed and predicting no change gives 0.44. That supports a large change's direction, and not its size. The other quantities are unchecked. Measured with Al alone, in other stacks: +40 mV for each 10¹⁴/cm² (Suarez-Segovia et al., IEEE Electron Device Letters), and +0.12 V for 0.56 nm of its oxide (Zheng et al., IEEE Transactions on Electron Devices, 2022). No measured shift was compared for U.", "limits": "There is no silicon channel, gate metal or fixed charge, and the layer was put at the interface by hand. The potentials have no explicit long-range electrostatics. PET-MAD's energies favour large dipoles more than r²SCAN's do, so it probably exaggerates differences between layers. The slab's free faces can set its gap. The melt's height is fixed by an assumed volume for each oxide, which the added thickness mostly repeats.", "note": "This is one small glass. Its step scatters from glass to glass by 0.6 to 1.2 V, depending on the layer, so only the mean of many is a prediction. A state's shares are as the DFT code divides it among the atoms, and another division would give other shares.", "zero_of_the_shifts": "The blank only adds HfO₂ to HfO₂, which should shift nothing, yet its vacuum step lies 0.26 ± 0.05 V from that of the stack with no layer, for an unknown cause. So the zero of these shifts is unsure by about that much, and those from the blank were mostly more negative than the measured ones. This layer's mean shift is negative from the blank and positive from the stack with no layer, so the calculation doesn't show which way it moves a threshold.", "threshold_shift_of_all_cells_V": {"mean": -0.113, "standard_error": 0.063, "cells": 118, "mean_from_the_stack_with_no_layer": 0.161}, "r2SCAN": {"vacuum_step_hafnia_less_silica_eV": -1.838, "slab_gap_eV": 1.194, "highest_filled_state_shares": {"O": 0.85, "Si": 0.02, "Hf": 0.0, "Al": 0.0, "U": 0.13}, "lowest_empty_state_shares": {"O": 0.12, "Si": 0.0, "Hf": 0.01, "Al": 0.0, "U": 0.87}, "threshold_shift_V": 0.267, "largest_force_left_eV_per_angstrom": 0.114, "dopants": {"Al": {"effective_coordination_number": 3.97, "oxygen_bond_angstrom": 1.786, "share_of_its_oxygens_on_Si": 0.12, "share_of_its_oxygens_on_Hf": 0.62}, "U": {"effective_coordination_number": 3.87, "oxygen_bond_angstrom": 1.973, "share_of_its_oxygens_on_Si": 0.15, "share_of_its_oxygens_on_Hf": 0.42}}, "Si_O_Si_bridges": 45, "oxygens_on_one_Si": 6, "O_O_bonds": 0}, "structure_from_the_learned_potentials": {"cell_angstrom": [10.5, 10.5, 30.0], "elements": "O Si Si O O Si Si O O Si O O O O O O Si Si O O O O O Si O O O O O Si O O Si Si Si O O O O O Si O Si O O Si O Si O O O O O O Si Si Si O Si O Si O O O O O Si Si Si O O O O O O O Hf O O Hf Hf O Hf O Hf O O Hf O O O Hf O O Hf O Hf O O Hf O O O O Hf O O O Hf Hf O O O Hf O Hf O Hf O O O Hf O Hf O Hf O O O Hf O O Hf O O Hf O Hf O O O Hf O O Al O O U U U O O O O O U O O O O O O U O O O Al O O O O O U", "tags": "01110110100100100000110011110000010110001101001101000110001101001101100012212112121121211212222111121122221221122221211121122112121112212211212211111111111111111111111111111", "positions_angstrom": [[3.617, 1.126, 7.388], [0.401, 0.992, 11.496], [8.152, 0.857, 12.113], [8.178, 0.65, 10.465], [2.63, 7.328, 5.562], [6.912, 5.756, 11.675], [3.197, 1.555, 11.459], [6.095, 4.151, 5.799], [7.138, 6.694, 12.955], [1.507, 3.139, 6.184], [9.418, 0.23, 6.016], [1.835, 8.222, 9.97], [2.141, 4.634, 5.946], [0.182, 6.115, 6.008], [6.224, 2.816, 10.094], [10.441, 2.784, 5.852], [6.279, 2.517, 5.989], [1.749, 6.162, 6.338], [7.219, 9.412, 6.867], [8.988, 1.961, 7.938], [3.465, 0.108, 12.066], [9.65, 1.465, 12.418], [2.459, 2.173, 5.288], [8.832, 9.543, 6.968], [6.353, 4.341, 12.228], [4.384, 8.469, 11.024], [9.795, 7.814, 10.667], [1.127, 7.412, 12.44], [9.32, 8.074, 6.572], [2.61, 7.685, 8.657], [4.846, 8.746, 6.329], [6.202, 2.205, 7.588], [6.778, 5.261, 6.789], [6.68, 9.811, 14.153], [9.443, 6.507, 6.944], [0.09, 1.339, 9.941], [6.902, 1.834, 12.409], [1.699, 2.822, 7.779], [9.465, 6.393, 8.575], [7.808, 2.2, 5.537], [0.746, 8.338, 11.184], [5.784, 6.33, 10.697], [3.26, 8.761, 6.105], [0.268, 5.35, 10.817], [5.09, 1.649, 5.272], [9.194, 1.832, 6.314], [2.957, 1.568, 9.866], [4.178, 9.206, 12.445], [9.324, 9.931, 8.467], [8.221, 5.614, 10.761], [3.969, 6.852, 8.971], [2.619, 8.9, 7.583], [6.53, 4.688, 8.289], [0.652, 9.906, 11.627], [5.944, 2.899, 11.678], [3.077, 2.262, 8.415], [6.088, 8.315, 7.235], [6.265, 6.781, 6.744], [9.587, 6.26, 10.185], [9.608, 5.508, 19.609], [3.602, 1.123, 5.758], [4.366, 2.578, 11.859], [8.343, 5.433, 6.444], [1.749, 6.509, 7.945], [5.628, 9.574, 12.979], [6.69, 8.449, 15.101], [5.746, 3.326, 8.666], [9.214, 0.884, 9.19], [5.083, 7.522, 9.937], [5.972, 8.356, 8.867], [3.092, 10.142, 5.255], [4.138, 3.494, 8.516], [7.128, 4.376, 18.808], [0.392, 7.956, 22.722], [0.44, 9.707, 24.676], [9.333, 10.232, 20.434], [1.806, 9.706, 23.202], [1.523, 2.67, 21.129], [4.269, 2.601, 20.217], [7.055, 2.699, 23.22], [8.545, 2.507, 18.436], [5.644, 0.954, 22.732], [5.876, 1.059, 17.011], [4.353, 9.908, 20.601], [9.647, 4.45, 24.312], [6.883, 1.157, 18.984], [8.499, 9.703, 24.742], [0.36, 4.382, 20.631], [9.186, 7.695, 14.724], [8.166, 4.449, 22.933], [4.111, 8.072, 16.363], [7.055, 6.2, 23.22], [3.242, 9.704, 24.736], [8.501, 6.203, 24.742], [1.806, 2.705, 23.199], [1.56, 9.356, 17.553], [5.302, 8.028, 20.657], [7.214, 2.662, 16.863], [6.504, 6.549, 17.097], [7.058, 9.701, 23.215], [4.74, 2.809, 16.996], [1.661, 5.991, 20.984], [5.685, 2.699, 24.692], [5.64, 4.448, 22.734], [1.805, 6.206, 23.201], [2.921, 7.956, 22.918], [9.602, 5.359, 13.478], [8.17, 7.951, 22.928], [9.645, 7.952, 24.312], [6.043, 4.382, 17.098], [6.988, 6.032, 21.097], [5.641, 7.945, 22.733], [8.5, 2.699, 24.745], [9.647, 0.952, 24.311], [5.686, 6.197, 24.692], [5.819, 4.576, 20.576], [0.39, 4.454, 22.72], [5.659, 1.008, 20.657], [0.762, 3.669, 14.8], [1.389, 1.062, 18.814], [0.442, 2.705, 24.677], [2.889, 6.071, 19.415], [6.692, 2.756, 21.139], [4.388, 4.453, 24.314], [5.684, 9.701, 24.683], [8.238, 6.496, 18.601], [1.684, 6.316, 17.702], [2.924, 0.953, 22.916], [4.433, 6.133, 20.792], [4.388, 7.952, 24.314], [6.794, 9.784, 21.031], [10.056, 3.491, 17.457], [0.29, 0.975, 20.671], [2.919, 4.458, 22.918], [0.441, 6.203, 24.678], [7.952, 9.652, 19.157], [0.394, 0.959, 22.72], [4.39, 0.952, 24.312], [1.684, 9.948, 20.912], [6.799, 4.903, 15.194], [8.172, 0.952, 22.925], [2.768, 9.808, 19.255], [3.243, 2.704, 24.728], [3.243, 6.206, 24.733], [0.409, 0.228, 17.484], [8.002, 10.177, 13.238], [1.798, 4.236, 19.1], [2.401, 8.517, 15.512], [1.962, 1.86, 14.923], [3.139, 2.717, 18.572], [9.053, 8.237, 18.319], [4.442, 4.768, 18.608], [6.776, 7.852, 19.375], [9.242, 0.636, 17.954], [4.051, 0.729, 18.301], [7.982, 6.407, 14.869], [0.86, 9.073, 14.832], [9.606, 2.686, 20.149], [1.679, 1.863, 12.096], [6.329, 9.624, 17.557], [3.383, 8.425, 13.606], [3.592, 7.959, 19.228], [0.655, 4.935, 16.611], [1.387, 6.174, 15.193], [3.397, 2.708, 14.295], [3.004, 0.178, 15.431], [5.886, 8.176, 16.676], [2.605, 4.998, 12.535], [6.237, 0.495, 15.168], [2.205, 3.083, 16.871], [9.102, 5.835, 16.757], [0.517, 1.066, 15.921], [0.9, 5.333, 12.918]]}, "structure_after_r2SCAN": {"cell_angstrom": [10.5, 10.5, 30.0], "elements": "O Si Si O O Si Si O O Si O O O O O O Si Si O O O O O Si O O O O O Si O O Si Si Si O O O O O Si O Si O O Si O Si O O O O O O Si Si Si O Si O Si O O O O O Si Si Si O O O O O O O Hf O O Hf Hf O Hf O Hf O O Hf O O O Hf O O Hf O Hf O O Hf O O O O Hf O O O Hf Hf O O O Hf O Hf O Hf O O O Hf O Hf O Hf O O O Hf O O Hf O O Hf O Hf O O O Hf O O Al O O U U U O O O O O U O O O O O O U O O O Al O O O O O U", "tags": "01110110100100100000110011110000010110001101001101000110001101001101100012212112121121211212222111121122221221122221211121122112121112212211212211111111111111111111111111111", "positions_angstrom": [[3.617, 1.126, 7.388], [0.492, 1.049, 11.456], [8.284, 1.03, 12.024], [8.238, 0.768, 10.411], [2.63, 7.328, 5.562], [7.028, 5.758, 11.619], [3.29, 1.486, 11.411], [6.095, 4.151, 5.799], [7.357, 6.781, 12.822], [1.507, 3.139, 6.184], [9.418, 0.23, 6.016], [1.86, 8.291, 9.947], [2.141, 4.634, 5.946], [0.182, 6.115, 6.008], [6.248, 2.862, 10.1], [10.441, 2.784, 5.852], [6.279, 2.517, 5.989], [1.749, 6.162, 6.338], [7.219, 9.412, 6.867], [8.988, 1.961, 7.938], [3.487, 0.032, 12.037], [9.763, 1.665, 12.312], [2.459, 2.173, 5.288], [8.832, 9.543, 6.968], [6.339, 4.422, 12.233], [4.506, 8.385, 11.092], [9.857, 7.784, 10.716], [1.335, 7.498, 12.399], [9.32, 8.074, 6.572], [2.61, 7.685, 8.657], [4.846, 8.746, 6.329], [6.202, 2.205, 7.588], [6.778, 5.261, 6.789], [6.914, 10.004, 14.003], [9.443, 6.507, 6.944], [0.194, 1.322, 9.881], [7.038, 1.971, 12.405], [1.699, 2.822, 7.779], [9.465, 6.393, 8.575], [7.808, 2.2, 5.537], [0.796, 8.395, 11.174], [5.945, 6.311, 10.583], [3.26, 8.761, 6.105], [0.452, 5.405, 10.754], [5.09, 1.649, 5.272], [9.194, 1.832, 6.314], [3.013, 1.511, 9.839], [4.346, 9.218, 12.452], [9.324, 9.931, 8.467], [8.376, 5.494, 10.783], [3.969, 6.852, 8.971], [2.619, 8.9, 7.583], [6.53, 4.688, 8.289], [0.65, 9.955, 11.637], [5.995, 2.958, 11.682], [3.077, 2.262, 8.415], [6.088, 8.315, 7.235], [6.265, 6.781, 6.744], [9.683, 6.241, 10.172], [10.442, 5.868, 19.214], [3.602, 1.123, 5.758], [4.451, 2.489, 11.857], [8.343, 5.433, 6.444], [1.749, 6.509, 7.945], [5.765, 9.78, 12.916], [7.074, 8.665, 14.943], [5.746, 3.326, 8.666], [9.287, 0.901, 9.156], [5.124, 7.483, 9.921], [5.972, 8.356, 8.867], [3.092, 10.142, 5.255], [4.138, 3.494, 8.516], [7.845, 4.722, 18.602], [1.21, 8.389, 22.492], [1.258, 10.14, 24.447], [10.062, 10.623, 20.25], [2.624, 10.138, 22.972], [2.334, 3.117, 20.826], [4.998, 3.029, 20.026], [7.873, 3.131, 22.991], [9.13, 2.891, 18.349], [6.462, 1.386, 22.502], [6.502, 1.399, 16.833], [5.049, 10.354, 20.461], [10.465, 4.882, 24.083], [7.544, 1.523, 18.803], [9.317, 10.136, 24.512], [1.122, 4.801, 20.395], [9.562, 8.021, 14.304], [8.984, 4.881, 22.704], [4.714, 8.395, 16.391], [7.873, 6.632, 22.99], [4.06, 10.136, 24.507], [9.319, 6.636, 24.512], [2.624, 3.137, 22.97], [2.14, 9.691, 17.567], [5.983, 8.493, 20.476], [7.846, 2.976, 16.692], [7.178, 6.879, 16.972], [7.876, 10.133, 22.986], [5.358, 3.169, 16.863], [2.446, 6.384, 20.742], [6.503, 3.132, 24.463], [6.458, 4.881, 22.504], [2.623, 6.638, 22.972], [3.739, 8.388, 22.688], [9.942, 5.476, 13.45], [8.988, 8.383, 22.699], [10.463, 8.384, 24.082], [6.69, 4.704, 16.915], [7.876, 6.366, 20.814], [6.459, 8.377, 22.504], [9.318, 3.131, 24.516], [10.465, 1.385, 24.081], [6.504, 6.63, 24.463], [6.588, 4.996, 20.373], [1.208, 4.887, 22.491], [6.359, 1.431, 20.465], [1.395, 3.931, 14.709], [2.056, 1.446, 18.634], [1.26, 3.137, 24.448], [3.649, 6.495, 19.158], [7.475, 3.163, 20.896], [5.206, 4.885, 24.084], [6.502, 10.134, 24.453], [8.909, 6.866, 18.438], [2.532, 6.796, 17.378], [3.742, 1.386, 22.686], [5.223, 6.56, 20.563], [5.206, 8.384, 24.084], [7.515, 10.198, 20.814], [10.637, 3.808, 17.26], [0.981, 1.393, 20.477], [3.737, 4.89, 22.688], [1.259, 6.636, 24.449], [8.652, 10.03, 18.977], [1.212, 1.391, 22.49], [5.208, 1.384, 24.083], [2.404, 10.385, 20.761], [7.309, 5.174, 15.034], [8.99, 1.384, 22.696], [3.454, 10.224, 19.117], [4.061, 3.137, 24.499], [4.061, 6.639, 24.504], [1.011, 0.563, 17.371], [8.208, 10.283, 13.061], [2.453, 4.713, 18.776], [2.912, 8.654, 15.655], [2.518, 2.061, 14.8], [3.797, 3.1, 18.426], [9.74, 8.595, 18.164], [5.122, 5.139, 18.422], [7.424, 8.245, 19.183], [9.867, 1.019, 17.826], [4.739, 1.118, 18.164], [8.433, 6.709, 14.632], [1.302, 9.129, 15.087], [10.339, 3.111, 19.974], [1.807, 1.877, 12.072], [7.035, 9.986, 17.374], [3.691, 8.42, 13.685], [4.292, 8.397, 19.101], [1.206, 5.268, 16.523], [1.754, 6.398, 15.059], [4.014, 2.907, 14.345], [3.474, 0.34, 15.32], [6.488, 8.496, 16.615], [2.912, 5.084, 12.335], [6.576, 0.729, 15.011], [2.812, 3.289, 16.776], [9.749, 6.215, 16.546], [1.039, 1.307, 15.769], [1.228, 5.419, 12.794]]}, "run_times": ["melt and quench of 2 cells with the learned potential PET-MAD, 64 runs (173 atoms): 2,999 to 6,741 s each on 4 vCPUs (AMD EPYC, Intel Xeon).", "r²SCAN relaxation, 126 runs (173 atoms): 633 to 6,068 s each on 16 vCPUs (AMD EPYC, Intel Xeon).", "HSE06 single point, 4 runs (173 atoms): 687 to 966 s each on 16 vCPUs (AMD EPYC, Intel Xeon)."]}